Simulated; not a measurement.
{"capacitor": "A film of wurtzite ZnO (0001), 8 cation planes thick, at the polar bulk's lattice, between Pt(111) electrodes", "model": "It's a periodic stack at 0 K, which starts as one domain with abrupt, coherent interfaces, though the search may move their outermost anions. One slab of the electrode joins the film's top to the next image's bottom, which shorts the capacitor. The cell's area is 27.1 Å², each plane has 3 of the film's cations, and the electrodes are strained onto it. Unless a change is named, the film starts stoichiometric, in whole bilayers. Polarisation is counted from the flat, layered form's, so it points to the metal-polar face.", "method": "Plane-wave PAW DFT in VASP 6.6.1 at 520 eV, with 6 irreducible k-points, Gaussian smearing of 0.15 eV and no spin. For each face the learned potential PET-MAD proposed structures, from a basin-hopping search of the registry and the outermost atoms' places, at one orientation of the electrode. Where it found several low ones, they were ranked by three DFT steps each, in a film of 6 cation planes whose middle was held as in the bulk. The whole stack's atoms and its third cell vector were then relaxed in r²SCAN+rVV10, with PET-MAD proposing the steps. Every other method is a single point on that structure. A barrier is the distance from the Fermi level to the film's band edge, extrapolated to its outermost cations along the straight line of the electrostatic potential at its middle's atoms, whose slope is the field. In a polar (001) fluorite that line is fitted with a tail from each face, which falls to 31% a plane, so its field is the one that the middle would have without the faces' distortions. r²SCAN+rVV10's edges are those of a crystal that repeats the film's middle, on a Γ-centred mesh and without spin–orbit coupling. Each other method's edges are those, moved by its difference from r²SCAN+rVV10 in the bulk. r²SCAN+rVV10, PBEsol, LDA and RPBE, whose gaps are too small, are each self-consistent in the whole stack. The values with HSE06's edges keep r²SCAN+rVV10's potential and Fermi level in the stack. The polarisation is the Berry phase of the crystal that repeats the middle, and the displacement field adds the electrons' response to the film's field, by PBEsol's optical permittivity. A layer's offset is null where it lacks a fifth or more of the bulk's anions. A contact is a pair within 1.2 times the sum of its covalent radii, and isn't a bond where anions lie between two metals.", "known_errors": "These ideal interfaces miss our marks against measured ones, which are rough, oxidised and full of defects. Our 52 barriers with HSE06's edges are a mean of 0.6 eV (28%) off, counting three that we couldn't calculate as wholly wrong, and their changes between electrodes 0.47 eV (94%), with 71% of signs right. In GaN the Fermi level always came out too near the valence band, by up to 1.2 eV. In our own tests, HSE06 in the whole stack differed from its edges alone by a mean of 0.15 eV, and by up to 0.7 (25%). An electrode twice as thick moved two stacks' barriers by up to 0.07 eV (3%), and Quantum ESPRESSO matched VASP's PBEsol barriers to a mean of 0.01 eV (under 1%). The barriers' changes on switching also miss our mark. Eight are a mean of 0.7 eV (130%) from measured ones, which is worse than guessing no change. SrRuO₃'s screening length on BaTiO₃ is 2.1 and 3.4 times two measured ones. An electrode twice as thick moved two stacks' changes by 0.05 eV (14 and 10%). Faces of nearly the same energy can have very different barriers, and the search can miss a lower one. Between HfO₂, Hf₀.₅Zr₀.₅O₂ and ZrO₂ on one electrode, beyond the usual shift between those films, 30% of the barriers differed by over 0.25 eV (14% of their mean), and the worst by 2.5 eV, which can reverse the change on switching. So such a difference may come from the face that was found, and not from the film or electrode.", "numerical_checks": "The relaxation took 5 DFT points, and left a largest force of 0.017 eV/Å. A single point with spin ended with moments of up to 0.26 µB, on Pt, and an energy 0.029 eV a cell lower. A finer k-mesh moves PBEsol's barriers by up to 0.027 eV (3.8% of its gap), and the voltage across the film from 0.589 to 0.578 V (by 2%). Spin moves r²SCAN+rVV10's barriers by up to 0.008 eV (0.7% of its gap), and the voltage across the film from 0.635 to 0.641 V (by 1%).", "doubts": ["Some of these results are doubtful; see the notes after them."], "the_film's_bulk": {"lattice": "stress-free", "atoms_in_its_cell": 4, "that_cell's_r²SCAN+rVV10_edges_A": [3.227, 3.227, 5.199], "angles_deg": [90.0, 90.0, 120.0], "gaps_eV": {"r²SCAN+rVV10": 1.19, "PBEsol": 0.71, "LDA": 0.76, "RPBE": 0.91, "HSE06": 2.55}, "the_polar_phase's_r²SCAN+rVV10_polarisation_across_the_film_uC_per_cm2": 85.2, "its_PBEsol_optical_permittivity": 4.97}, "the_electrodes": {"crystal": "fcc Pt", "face": "Pt(111)", "r²SCAN+rVV10_bulk_a_b_c_A": [3.935, 3.935, 3.935], "principal_strains_to_fit_the_film_percent": [0.4, 0.4], "atomic_planes": 5, "atoms_in_its_first_plane": {"Pt": 4}}, "on_switching": {"about": "The downward state is the upward one inverted. Each polarity has its own lowest interfaces, so these include any change in their bonding or registry, which a real electrode may not follow. The effective screening length is ε₀ times the barrier's change over the displacement field's, and is negative where that bonding outweighs the imperfect screening.", "either_electrode": {"electron_barrier_with_the_polarisation_pointing_away_less_towards_it_eV": {"r²SCAN+rVV10": -0.63, "PBEsol": -0.59, "LDA": -0.58, "RPBE": -0.6, "the_methods_agree_in_sign": "yes", "PBEsol_on_a_finer_k-mesh": -0.58, "r²SCAN+rVV10_with_spin": -0.64}, "r²SCAN+rVV10_effective_screening_length_A": -0.032}}, "polarised_upwards": {"outcome": "It stays polar, with 102% of the bulk's polarisation across its middle.", "between_the_outermost_cation_planes_A": 18.3, "barriers_at_the_bottom_and_top_eV": {"HSE06's edges on r²SCAN+rVV10's line-up": {"for_electrons": [0.33, 0.97], "for_holes": [2.22, 1.58]}, "r²SCAN+rVV10": {"for_electrons": [-0.11, 0.52], "for_holes": [1.3, 0.67]}, "PBEsol": {"for_electrons": [-0.41, 0.18], "for_holes": [1.12, 0.53]}, "LDA": {"for_electrons": [-0.38, 0.2], "for_holes": [1.14, 0.56]}, "RPBE": {"for_electrons": [-0.26, 0.34], "for_holes": [1.17, 0.57]}, "PBEsol_on_a_finer_k-mesh": {"for_electrons": [-0.38, 0.19], "for_holes": [1.09, 0.51]}, "r²SCAN+rVV10_with_spin": {"for_electrons": [-0.12, 0.52], "for_holes": [1.31, 0.67]}}, "upward_field_in_the_film_MV_per_cm": {"r²SCAN+rVV10": 3.5, "PBEsol": 3.2, "LDA": 3.2, "RPBE": 3.3}, "r²SCAN+rVV10_in_the_middle": {"upward_polarisation_of_its_structure_at_no_field_uC_per_cm2": 86.8, "upward_displacement_field_uC_per_cm2": 88.3, "strain_across_the_film_percent": 0.2}, "r²SCAN+rVV10_cation_planes_from_the_bottom": {"height_A": [0.0, 2.61, 5.21, 7.81, 10.42, 13.02, 15.63, 18.3], "cations'_offset_above_their_layer's_anions_A": [0.59, 0.63, 0.64, 0.64, 0.64, 0.64, 0.64, 0.71], "that_offset_in_the_bulk_A": [0.63, 0.63, 0.63, 0.63, 0.63, 0.63, 0.63, 0.63], "states_at_the_Fermi_level_per_eV_and_cation": [0.042, 0.003, 0.00042, 0.00015, 0.00031, 0.0016, 0.011, 0.045], "cations'_mean_Bader_charge_e": [1.26, 1.26, 1.27, 1.27, 1.27, 1.27, 1.27, 1.14]}, "r²SCAN+rVV10_interfaces": {"bottom": {"outermost_cations_to_the_electrode's_first_plane_A": 2.71, "that_plane's_buckling_A": 0.26, "outermost_non-metals'_heights_beyond_those_cations_A": {"O": [0.59, 0.59, 0.59]}, "contacts_from_the_film_to_the_electrode": [{"pair": "O–Pt", "per_nm2": 11.1, "shortest_and_mean_A": [2.17, 2.17]}, {"pair": "Zn–Pt", "per_nm2": 3.7, "shortest_and_mean_A": [2.65, 2.65]}], "Bader_charge_of_the_electrode's_nearer_half_e_per_nm2": 1.98, "outermost_non-metals'_mean_Bader_charges_e": {"O": -1.13}, "search": "PET-MAD relaxed 192 structures, and DFT tried 4. In J/m² over the chosen one they had 0.02, 0.00, 0.07, 0.02 in r²SCAN+rVV10, roughly, and -0.04, 0.00, 0.01, 0.09 on PET-MAD."}, "top": {"outermost_cations_to_the_electrode's_first_plane_A": 2.33, "that_plane's_buckling_A": 0.08, "outermost_non-metals'_heights_beyond_those_cations_A": {"O": [-0.71, -0.71, -0.71]}, "contacts_from_the_film_to_the_electrode": [{"pair": "Zn–Pt", "per_nm2": 25.9, "shortest_and_mean_A": [2.54, 2.72]}], "Bader_charge_of_the_electrode's_nearer_half_e_per_nm2": -2.49, "outermost_non-metals'_mean_Bader_charges_e": {"O": -1.23}, "search": "PET-MAD relaxed 192 structures, and DFT tried 2. In J/m² over the chosen one they had 0.01, 0.00 in r²SCAN+rVV10, roughly, and -0.02, 0.00 on PET-MAD."}}, "r²SCAN+rVV10_structure": {"formula": "O24Zn24Pt20", "cell_A": [[0.0, 5.59, 0.0], [-4.841, 2.795, 0.0], [0.008, -1.851, 32.397]], "atoms_x_y_z_A": "Pt -2.26 4.19 -5.00; Pt -2.32 1.35 -5.00; Pt -4.67 5.51 -4.99; Pt -4.70 2.75 -4.94; Pt -1.49 2.77 -2.90; Pt -3.79 4.12 -2.65; Pt -1.47 5.69 -2.65; Pt -4.02 6.92 -2.64; O -1.48 6.38 -0.59; O -3.20 3.78 -0.59; O -4.60 6.56 -0.59; Zn -1.48 2.78 -0.25; Zn -4.71 2.78 0.12; Zn -3.09 5.57 0.13; O -1.48 2.78 1.80; O -4.71 2.78 2.06; O -3.10 5.57 2.07; Zn -1.48 0.97 2.61; Zn -3.05 3.68 2.61; Zn -4.76 6.48 2.61; O -1.47 0.94 4.57; O -3.07 3.71 4.57; O -4.72 6.50 4.57; Zn -3.09 5.58 5.18; Zn -4.70 2.79 5.19; Zn -1.48 2.79 5.25; O -4.69 2.78 7.16; O -3.07 5.58 7.16; O -1.46 2.78 7.21; Zn -1.46 0.91 7.81; Zn -3.08 3.72 7.81; Zn -4.68 6.52 7.81; O -4.67 6.51 9.77; O -1.45 0.92 9.78; O -3.07 3.72 9.78; Zn -1.44 2.79 10.41; Zn -4.68 2.78 10.42; Zn -3.06 5.58 10.42; O -1.43 2.79 12.37; O -4.67 2.78 12.38; O -3.06 5.59 12.38; Zn -1.44 0.93 13.01; Zn -3.05 3.72 13.01; Zn -4.67 6.51 13.04; O -1.44 0.92 14.97; O -3.05 3.71 14.97; O -4.67 6.50 15.01; Zn -4.66 2.80 15.62; Zn -3.04 5.56 15.62; Zn -1.46 2.77 15.63; O -4.66 2.80 17.59; O -1.46 2.76 17.59; O -3.03 5.55 17.59; Zn -4.66 6.50 18.14; Zn -1.43 0.90 18.37; Zn -3.05 3.70 18.38; Pt -4.67 3.70 20.60; Pt -2.24 5.08 20.60; Pt -2.27 2.28 20.60; Pt -4.67 6.48 20.68; Pt -1.46 0.89 22.91; Pt -3.87 2.29 22.93; Pt -1.47 3.69 22.93; Pt -3.88 5.07 22.93; Pt -3.08 6.49 25.18; Pt -3.08 3.69 25.18; Pt -0.66 2.29 25.18; Pt -0.66 5.08 25.18"}}, "notes_on_the_results": {"doubts": ["In this stack, in r²SCAN+rVV10 a band edge at a face is within 0.3 eV of the Fermi level or past it, so carriers may spill into the film and screen it more than they would with the true gap."]}, "run_times": ["r²SCAN+rVV10 relaxation of the film's bulk crystal in VASP (4 atoms): 208 s on 32 vCPUs (AMD EPYC).", "r²SCAN+rVV10, PBEsol, LDA, RPBE, TASK band edges of the film's bulk crystal in VASP (4 atoms): 60 s on 32 vCPUs (AMD EPYC).", "HSE06 band edges of the film's bulk crystal in VASP (4 atoms): 144 s on 32 vCPUs (AMD EPYC).", "r²SCAN+rVV10 Berry phases and PBEsol optical permittivity of the film's bulk crystal in VASP (4 atoms): 251 s on 32 vCPUs (AMD EPYC).", "r²SCAN+rVV10 relaxation of an electrode's bulk crystal in VASP (4 atoms): 309 s on 16 vCPUs (AMD EPYC).", "search for an interface's structure with the learned potential PET-MAD, 2 runs (44 atoms): 196 to 283 s each on 32 vCPUs (AMD EPYC).", "first relaxation of a capacitor with the learned potential PET-MAD, 6 runs (56 to 68 atoms): 13 to 21 s each on 8 vCPUs (AMD EPYC).", "r²SCAN+rVV10 relaxation of a capacitor in VASP, with steps from PET-MAD, 6 runs (56 to 68 atoms): 962 to 1,986 s each on 32 vCPUs (AMD EPYC, Intel Xeon).", "r²SCAN+rVV10 single point of a capacitor in VASP, with Bader charges by critic2 (68 atoms): 761 s on 32 vCPUs (Intel Xeon).", "PBEsol, LDA, RPBE single points of a capacitor in VASP (68 atoms): 661 s on 32 vCPUs (AMD EPYC).", "PBEsol single point of a capacitor in VASP (68 atoms): 578 s on 32 vCPUs (Intel Xeon).", "r²SCAN+rVV10 single point of a capacitor with spin in VASP (68 atoms): 1,865 s on 32 vCPUs (AMD EPYC).", "r²SCAN+rVV10 band edges and Berry phase of a crystal that repeats the film's middle in VASP (4 atoms): 47 s on 32 vCPUs (AMD EPYC)."]}